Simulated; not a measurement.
{"formula": "Al2Ge2O7", "space_group": "C2/c", "property": "point defect", "of": {"defect": "Al on Ge's site"}, "method": {"name": "r²SCAN supercell at one k-point, searched from several starting structures in PBEsol, relaxed in VASP, given its energies by single points in our DFT code, corrected for its size, and set against HSE06's band edges", "program": "VASP 6.6.1 for the supercells' structures, with our DFT code for their energies, our DFT code for the band edges and the permittivity, and pydefect 0.10.1 for the correction", "known_error": "This sort of defect wasn't checked systematically, but donors' levels deeper than 0.1 eV were 0.4 eV from measured ones on average, and anion vacancies' 0.6 eV; formation energies were 0.5 eV off for Schottky and Frenkel pairs, nearly all in halides, and a like calculation of neutral oxygen vacancies was 0.8 eV off. All those tests but the oxygen vacancies' had VASP's energies for the supercells, and not our DFT code's. The cells weren't relaxed again in our DFT code, which would usually change the energies only slightly. A capture's relaxation and emission peak are more sensitive to that."}, "notes": ["Charges from +1 to −1 were calculated, in a supercell of 88 atoms whose images lie 9.8 Å apart. There, at one mean-value k-point, away from Γ, VASP relaxed nine defect structures with PBEsol, and then, with r²SCAN, the best at each charge that the defect held. A relaxation stops, often at its first step in the second functional, once it is predicted to gain under 4 meV more in the first or 8 meV in the second, and that gain is counted. One that runs out of steps may have up to 50 meV left. The size correction (after Kumagai and Oba) uses a static permittivity of 6.1 to 9.1 by axis.", "The remaining notes are on the crystal's structure and ground state.", "The gap in r²SCAN is typically 20 to 30% too narrow, by our tests."], "structure": {"cell": {"a": 7.159, "b": 7.742, "c": 9.716, "beta": 110.5}, "sites": [["Al", "8f", 0.1706, 0.0769, 0.4788], ["Ge", "8f", 0.2406, 0.2518, 0.7945], ["O", "4e", 0, 0.6657, 0.25], ["O", "8f", 0.1008, 0.0831, 0.1026], ["O", "8f", 0.2111, 0.2723, 0.3714], ["O", "8f", 0.2135, 0.4314, 0.1016]], "relaxed_in": "r²SCAN", "starting_structure": "a measured one from the Crystallography Open Database"}, "values": {"host_band_gap_eV": 5.62, "stable_charges": [1, 0, -1], "transition_levels": [{"charges": "+1/0", "above_valence_band_eV": 0.55, "below_conduction_band_eV": 5.07}, {"charges": "0/-1", "above_valence_band_eV": 1.61, "below_conduction_band_eV": 4.02}], "formation_energy_with_fermi_level_at_valence_band_top_eV": {"+1": null, "0": 2.13, "-1": 3.74}, "formation_energy_with_fermi_level_in_mid_gap_eV": 0.93, "growth_for_these_energies": {"favours_the_defect": "most", "chemical_potentials_from_elements_at_0_K_eV": {"Al": -6.67, "Ge": -3.25}, "in_equilibrium_with": ["the phases into which the crystal would decompose, in its place", "O₂ gas at 1000 K and 1 bar", "solid Al₂GeO₅ (structure by analogy)"]}, "opposite_growth": {"chemical_potentials_from_elements_at_0_K_eV": {"Al": -4.23, "Ge": 0.0}, "in_equilibrium_with": ["the phases into which the crystal would decompose, in its place", "elemental Ge", "solid GeO₂ from the Materials Project"], "adds_to_formation_energy_eV": 0.81}, "unpaired_electrons": {"+1": null, "0": 1, "-1": 0}, "capture_of_a_carrier": {"charge_before": 0, "captures": "electron", "zero_phonon_line_eV": 4.01, "relaxation_energy_eV": null, "mean_phonon_energy_meV": null, "huang_rhys_factor": null, "classical_barrier_to_nonradiative_capture_eV": null, "emission_peak_if_radiative_eV": null, "emission_width_at_300_K_eV": null}}, "ground_state": {"method": "r²SCAN", "program": "our DFT code", "energy_above_hull_meV_per_atom": 28, "magnetic_order": "none"}, "notes_on_the_results": {"notes": ["Aligned by the mean electrostatic potential, HSE06's valence-band top lies 0.86 eV below r²SCAN's, and its conduction-band bottom 0.30 eV above r²SCAN's, whose gap is 4.46 eV with the supercell's settings. Unless it is said below, a deep level stays put while those edges move, so its depth changes by that edge's shift.", "The formation energies and levels are from single points in our DFT code with r²SCAN, at the same k-point, on the structures that VASP relaxed: the perfect cell's and the defect's at charges of +1, 0 and −1. The elements' energies are our DFT code's too, as the chemical potentials are. The structures, the spins, the orbitals that decide which states count and the relaxation that follows a capture are VASP's. So are r²SCAN's own gap and band edges above, and the energy by which the perfect crystal traps a carrier, which therefore compares only roughly with the energies here.", "At a charge of −1, it has 4 O at 1.70 to 1.78 Å, where Ge had 4 O at 1.70 to 1.77 Å. At a charge of 0, with one unpaired electron and 60% of the atoms' spin on one O, it has 4 O at 1.73 to 1.77 Å, where Ge had 4 O at 1.70 to 1.77 Å. At a charge of +1, it has 5 O at 1.72 to 1.94 Å, where Ge had 4 O at 1.70 to 1.77 Å, and lies 0.7 Å off the site, and one O atom has moved 1.0 Å off its site.", "These energies put the crystal 28 meV per atom above its competing phases of other formulas, which is within the functional's error, so it is taken as level with them, which narrows the chemical potentials' range or fixes them.", "At a charge of 0 the defect can capture an electron from the conduction-band bottom, which frees 4.01 eV. The energy that the atoms then give to phonons is too sensitive to the small forces that were left on the initial structure, so it isn't given, and nor is what follows from it. Any error in HSE06's gap passes into these energies.", "O₂ is taken as no richer than at 1000 K and 1 bar, and all else is at 0 K. With the Fermi level less than 1.88 eV below the conduction-band bottom its energy is below zero, so it would form until it had pushed the Fermi level back.", "The level (+1/0) lies inside r²SCAN's own valence band, and would leave the gap if it moved with that edge to HSE06's. By this method, the last hole at a charge of +1 is bound hardly more deeply, if at all, than one that traps itself in the perfect crystal, which gains 1.00 eV with its self-interaction avoided. So it may belong or pass to the host, and that charge may not be stable. This Al has no valence electron left to give once the defect's charge is −1, so at +1 the further holes are on the host's atoms, some of which may have formed a new bond. Only the nearest neighbours are listed, so longer bonds may be left out. HSE06 often makes so wide a gap too narrow, by a few tenths of an eV or, in the widest, by over 2 eV, so levels may lie further from one edge or both than is given, and one just inside the true gap may be missed. The edges' error also passes into the formation energies of charged states, and of those with a shallow or localised carrier.", "With two or more holes, this defect may have a lower structure than the search found, since two O atoms can then bond, and not every pair was tried. So the values that this is likeliest to change aren't given, and the others are for the structures that were found."]}, "run_times": {"this_property": ["Our DFT code, r²SCAN single point, 5 runs: from 7 s (22 atoms, 45 k-points) to 1.9 min (88 atoms, 1 k-point, spin-polarised) on 4 vCPUs, summing to 3.3 min.", "Our DFT code, HSE06 single point with band energies (22 atoms, 30 k-points, bands at 1 k-point): 48 s on 16 vCPUs (AMD EPYC).", "Our DFT code, r²SCAN single point with band energies (22 atoms, 75 k-points, bands at 4 k-points): 14 s on 4 vCPUs (AMD EPYC).", "Our DFT code, r²SCAN DFPT Γ-point phonons, permittivity and Born charges with their ground state (22 atoms, 45 k-points, further k-points of its own for the field's response): 35 s on 16 vCPUs (AMD EPYC).", "pydefect, finite-size charge corrections, 10 runs: 2 s each on 4 vCPUs, summing to 20 s.", "Its runs, timed or not, include those on the perfect crystal, and any on an element, but not those behind its hull of competing phases."]}}